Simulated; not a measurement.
{"formula": "BaCaGaGe", "space_group": "Amm2", "property": "optical response and colour of a metal", "method": {"name": "r²SCAN", "program": "dft", "known_error": "In our tests on 21 metals, its reflectance near 633 nm missed the measured one by 4 percentage points in the median, but by 19 to 28 in copper, TiN and AuAl₂, and in an earlier test by 38 in VN."}, "notes": ["The spectrum is that of independent particles, without local fields or spin–orbit coupling. The free electrons' damping isn't calculated, but taken as 0.1 eV. The transitions between bands are smeared by 0.1 eV, and their lifetimes, which would smooth peaks and dips, are left out.", "A reflectance is a flat surface's at normal incidence, and the colour is that of its mirror reflection in daylight. They and ε are means over polarisations. The film is free-standing and has that mean ε, and the sunlight is AM1.5G. The sphere is far smaller than the wavelength, and a value for a range is a mean over photon energy. The dip is the lowest clear local minimum from 390 to 750 nm, and its place is only rough.", "The lowest plasmon is taken as the first energy at which ε₁ rises through zero with an ε₂ under 2, or under 5 if that zero is sharp. The strongest peak of energy loss can lie far higher. Over 8 eV ε₁ often grazes zero, so the plasmon can be many eV wide, and another zero could have counted. Its energy hasn't been tested against measurement."], "values": {"unscreened_plasma_energy_of_free_electrons_eV": 2.16, "least_unscreened_plasma_energy_over_polarisations_eV": 0.74, "polarisation_of_plasmon_and_onset": "along b", "lowest_plasmon_eV": 11.19, "interband_onset_eV": null, "reflectance_percent": {"450 nm": 40, "550 nm": 43, "633 nm": 47, "650 nm": 47}, "permittivity_at_633_nm": {"ε1": 5.7, "ε2": 18}, "dip_in_reflectance": {"wavelength_nm": 440, "reflectance_percent": 38}, "interband_ε2": {"0.5 eV": 4.9, "0.75 eV": 7.8, "1 eV": 11, "1.25 eV": 14, "1.5 eV": 12, "2 eV": 17, "3 eV": 11, "5 eV": 5.7}, "colour_CIELAB": {"L*": 72, "a*": 1, "b*": 3, "C*": 3}, "sunlight_absorbed_by_an_opaque_piece_percent": 56, "daylight_through_a_10_nm_film_percent": 30, "width_of_hyperbolic_range_eV": 0.28, "absorption_of_a_small_sphere_in_water_um2_per_um3": {"400 to 700 nm": 16, "700 to 1350 nm": 5.4}, "mean_interband_ε2_from_800_to_2500_nm": 11}, "structure": {"cell": {"a": 4.237, "b": 4.63, "c": 12.565}, "sites": [["Ba", "2a", 0, 0, 0], ["Ca", "2b", 0.5, 0, 0.2677], ["Ga", "2a", 0, 0, 0.7182], ["Ge", "2b", 0.5, 0, 0.5971]], "relaxed_in": "r²SCAN", "starting_structure": "a calculated one from the Alexandria database"}, "ground_state": {"method": "r²SCAN", "program": "dft", "energy_above_hull_meV_per_atom": 63, "magnetic_order": "none"}, "notes_on_the_results": {"notes": ["The free electrons' plasma energy is 2.16 eV (1.7 along a, 3.3 along b and 0.7 along c). The plasmon is given for light polarised along b, where the crystal conducts best. That polarisation's ε₁ first rises through zero at 1.07 eV, but with an ε₂ of 7.1 that is too damped to count as a plasmon. The lowest zero that is sharp, or has little loss, is the plasmon at 11.19 eV.", "Up to 8 eV, the mean ε₂ of the transitions between bands has a local peak of 19 at 1.9 eV. For light polarised along b, the ε₂ of the transitions between bands is already over 1 at 0.3 eV, the lowest energy that is looked at, so no onset is given. A clear window, in which it stays under 1 just above the plasmon, is looked for only where the plasmon lies under 5 eV.", "At 633 nm, by axis, ε is 5.3 + 17i along a, 2.2 + 10i along b and 9.5 + 27i along c. Depending on the polarisation, it reflects 47% along a, 39% along b and 54% along c, a contrast of 15 points.", "The absorption of a small sphere of it in water has no strong, clear peak between 0.5 and 5 eV, but rises to 74 μm² per μm³ by 5 eV. The sphere's plasmon needs ε₁ near −3.5 and a small ε₂.", "From 0.3 eV, the lowest energy that is looked at, to 0.58 eV the crystal is hyperbolic: ε₁ is negative for one polarisation and positive for another, and in both larger in size than ε₂. The loss matters least at 0.36 eV, where ε is 3.8 + 12i along a, −59 + 25i along b and 17 + 2.5i along c. Its upper end is set by the negative ε₁, and just beyond it ε is −13 + 14i along b."]}, "run_times": {"this_property": ["r²SCAN single point with independent-particle optics (4 atoms, 480 k-points, 240-point k-mesh for the optics, 68 bands, k·p interpolation between the k-points): 48 s on 4 vCPUs (AMD EPYC)."]}}